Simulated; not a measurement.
{"series": "Guests making the same hops into vacancies of amorphous Ru₅₀Zr₅₀, in which only the guest changes", "guest": "Ga", "host": "amorphous Ru₅₀Zr₅₀", "what": "One Ga atom on a site of Ru or Zr, hopping into a vacancy of that site's element beside it. A real glass needn't diffuse by vacancies, which can close up, above all when it's warm.", "method": "Plane-wave PAW DFT in our DFT code, in neutral cells at the host's own lattice, with a Gaussian smearing of 0.1 eV and no vibrational terms. r²SCAN relaxed the atoms to about 0.025 eV/Å, and ran climbing-image elastic bands to 0.06, at the one k-point (¼, ¼, ¼) and without the program's default test that a top has only one unstable direction. Its energies are single points with a search for lower electronic states, on a shifted 2×2×2 mesh, with a smooth cutoff centred on 510 eV, and are extrapolated to no smearing. PBEsol and RPBE have the same structures, scaled to the host's volume in that functional, with no relaxation or search of their own, so a very low barrier can come out negative. They start from r²SCAN's state, or for a foreign guest from V to Ni afresh, with a moment on it.", "search": "The learned potential PET-MAD-S 1.6 tried 24 random vacancies, each with up to three of its nearest like atoms. 14 stayed open at both ends of a hop with a barrier, and each took its easiest such hop. r²SCAN ran 12 of them for the host's own atom, and these are among those that it confirmed. So they aren't a fair sample of all its sites, and probably favour that atom over a guest. A guest starts from that atom's band. The potential also relaxed three bowed paths for it, and r²SCAN ran the lowest that went another way, if that was about as low. Other neighbours' hops, and the vacancy's way back round the guest, weren't tried.", "definitions": "The substitution energy is that of exchanging a host atom for the guest, with both elements as reservoirs. It and the binding count from any lower state to which the host relaxed once its atom was put back (host_settled_by_eV). A vacancy's formation energy is against its own element too. The binding is positive where the guest makes the vacancy cheaper to form. The barrier is the path's top over its start. The activation over the host's own atom is the guest's barrier, less that atom's on the same hop and less the binding. An element's reference is its crystal, relaxed in each functional: orthorhombic (α) Ga; hexagonal close-packed Ru; hexagonal close-packed Zr. A rate is (kT/h) exp(−barrier/kT), with that prefactor assumed, for a guest that is already at the start. It ignores the hop back, and so is no rate of diffusion. Neighbours lie within 0.45 Å of the sum of the two covalent radii. Charges and volumes are Bader's, and are null where the program warned of unstable basins at or beside the guest, and for Be, whose charges proved erratic. Moments are Hirshfeld's, and in a host that is otherwise no magnet a small one on the cell alone may be an artefact. atoms_near lists those within 3.6 Å of the guest, by their x, y and z from it in Å. band is at the one k-point, and gives each image's distance of the guest from its start in Å, and its energy in eV. Of the other bands, an unfinished one was usually stopped as too high, so its top is no saddle, and one to no well ends under 0.05 eV below its top. band's_warnings are the program's own codes. estimated_change_at_a_relaxed_volume_eV comes from the pressures and the bulk modulus, and isn't included in any value.", "lab_check": "This missed its check. In 14 cases in glasses of metals alone, changes between guests in the main method's mean activation over the host's own atom were set against those in measured activation energies of diffusion (Hahn et al., 1987; Dörner and Mehrer, 1991; Sharma et al., 1994; Faupel et al., 2003). They were off by a mean of 0.28 eV, or 99% of their measured size, and 3 of the 6 over 0.3 eV had the right sign. No barrier, binding, substitution energy or vacancy's energy was checked by itself.", "known_errors": "Sites differ, and one guest's barriers in one host scatter by a median 60% of their mean. A missed path leaves a barrier too high. Twice as many bowed paths from another seed moved 48 barriers by a mean of 0.000 eV (0.0% of their mean size). Going from the one k-point to the mesh moved 1309 barriers of voids and vacancies by a mean of 0.05 eV (5% of their mean size), and a 3×3×3 mesh then moved 16 voids' barriers by a mean of 0.02 eV (1% of their mean size). VASP's r²SCAN, on the same structures, differed from 23 barriers by a mean of 0.005 eV (0.5% of their mean size). The test of a top's order left 13 voids' barriers unchanged, 12 of them in metallic glasses. Three more, in trial cells of nitrides, gave no comparison, as the repeat found a lower start. No larger cell was tried.", "the_host": {"cells": "3 periodic cells with no surface, chosen from four or five for a low energy and no strong Bragg peak, though so small a cell can be partly ordered or demixed. Learned potentials quenched them from the melt (NEP89, under 1 GPa, at about 7 and 30 K/ps; PET-MAD-S 1.6 at about 50 K/ps). The learned PET-MAD-S 1.6 annealed each briefly and kept whichever of 570 or more local disturbances, swaps of unlike atoms among them, lowered it, and r²SCAN relaxed it to about zero stress. Such a glass can still settle further, and a deposited film can be more porous, less pure or crystalline.", "atoms_in_a_cell": {"Ru": 50, "Zr": 50}, "in_r²SCAN_without_spin": {"density_g_cm3": 8.82, "one_cell's_rough_bulk_modulus_GPa": 170, "states_at_the_Fermi_level_per_eV_and_atom": 0.71}}, "over_the_hops": {"on_Ru_sites": {"substitution_energy_eV": {"count": 3, "mean": {"r²SCAN": -0.63, "PBEsol": -0.67, "RPBE": -0.49}, "r²SCAN's_range": [-1.03, -0.36], "r²SCAN's_standard_error": 0.2, "methods'_agreement_beyond_0.05_eV": {"on_each_member's_sign": {"agree": 3, "disagree": 0}, "on_each_pair's_order": {"agree": 3, "disagree": 0}}}, "binding_to_the_vacancy_eV": {"count": 3, "mean": {"r²SCAN": -0.11, "PBEsol": -0.09, "RPBE": -0.08}, "r²SCAN's_range": [-0.13, -0.08], "r²SCAN's_standard_error": 0.01, "methods'_agreement_beyond_0.05_eV": {"on_each_member's_sign": {"agree": 2, "disagree": 0, "too_close_to_tell": 1}, "on_each_pair's_order": {"agree": 0, "disagree": 0, "too_close_to_tell": 3}}}, "barrier_eV": {"count": 3, "mean": {"r²SCAN": 1.18, "PBEsol": 1.14, "RPBE": 1.04}, "r²SCAN's_range": [0.6, 1.75], "r²SCAN's_standard_error": 0.33, "methods'_agreement_beyond_0.05_eV": {"on_each_member's_sign": {"agree": 3, "disagree": 0}, "on_each_pair's_order": {"agree": 3, "disagree": 0}}}, "activation_over_the_host's_own_atom_eV": {"count": 3, "mean": {"r²SCAN": 0.29, "PBEsol": 0.21, "RPBE": 0.18}, "r²SCAN's_range": [0.16, 0.42], "r²SCAN's_standard_error": 0.07, "methods'_agreement_beyond_0.05_eV": {"on_each_member's_sign": {"agree": 3, "disagree": 0}, "on_each_pair's_order": {"agree": 3, "disagree": 0}}}}, "on_Zr_sites": {"substitution_energy_eV": {"count": 1, "mean": {"r²SCAN": 0.63, "PBEsol": 0.58, "RPBE": 0.65}, "methods'_agreement_beyond_0.05_eV": {"on_each_member's_sign": {"agree": 1, "disagree": 0}}}, "binding_to_the_vacancy_eV": {"count": 1, "mean": {"r²SCAN": 0.01, "PBEsol": 0.04, "RPBE": 0.05}, "methods'_agreement_beyond_0.05_eV": {"on_each_member's_sign": {"agree": 0, "disagree": 0, "too_close_to_tell": 1}}}, "barrier_eV": {"count": 1, "mean": {"r²SCAN": 0.23, "PBEsol": 0.26, "RPBE": 0.21}, "methods'_agreement_beyond_0.05_eV": {"on_each_member's_sign": {"agree": 1, "disagree": 0}}}, "activation_over_the_host's_own_atom_eV": {"count": 1, "mean": {"r²SCAN": -0.12, "PBEsol": -0.1, "RPBE": -0.16}, "methods'_agreement_beyond_0.05_eV": {"on_each_member's_sign": {"agree": 1, "disagree": 0}}}}}, "hops": [{"hop": 1, "cell": 1, "between_sites_of": "Ru", "barrier_eV": {"r²SCAN": 0.6, "PBEsol": 0.59, "RPBE": 0.55}, "end_over_start_eV": {"r²SCAN": 0.3, "PBEsol": 0.33, "RPBE": 0.32}, "substitution_energy_eV": {"r²SCAN": -1.03, "RPBE": -0.87}, "binding_to_the_vacancy_eV": {"r²SCAN": -0.08, "PBEsol": -0.04, "RPBE": -0.04}, "activation_over_the_host's_own_atom_eV": {"r²SCAN": 0.16, "PBEsol": 0.07, "RPBE": 0.08}, "barrier_of_the_host's_own_atom_eV": {"r²SCAN": 0.53, "PBEsol": 0.56, "RPBE": 0.5}, "vacancy's_formation_energy_with_no_guest_eV": {"r²SCAN": 1.42, "PBEsol": 1.46, "RPBE": 1.37}, "log10_of_the_hop's_rate_per_s": {"100 °C": {"r²SCAN": 4.7, "PBEsol": 4.9, "RPBE": 5.5, "spread": 0.8}, "400 °C": {"r²SCAN": 8.6, "PBEsol": 8.7, "RPBE": 9.1, "spread": 0.5}}, "in_r²SCAN": {"with_no_vacancy": {"distance_from_the_site_Å": 0.3, "neighbours": {"Ru": {"count": 4, "shortest_Å": 2.58, "mean_Å": 2.66}, "Zr": {"count": 6, "shortest_Å": 2.9, "mean_Å": 3.01}}, "charge_e": -0.36, "volume_Å³": 17.7, "moment_μB": 0.0}, "at_the_start": {"neighbours": {"Ru": {"count": 3, "shortest_Å": 2.58, "mean_Å": 2.65}, "Zr": {"count": 6, "shortest_Å": 2.86, "mean_Å": 2.99}}, "charge_e": -0.61, "volume_Å³": 20.5, "moment_μB": 0.0, "atoms_near": "Ru 1.73 -1.25 1.46; Ru -2.57 -0.69 -0.03; Ru -1.89 1.81 -0.63; Zr -0.98 -2.09 1.70; Zr 0.80 2.62 -0.92; Zr 1.30 1.59 2.16; Zr -1.29 -0.04 -2.70; Zr -0.65 -2.65 -1.35; Zr 2.44 -1.71 -1.13; Zr -2.44 0.59 2.37; Ru -0.13 -0.30 3.53"}, "at_the_top": {"neighbours": {"Ru": {"count": 1, "shortest_Å": 2.51, "mean_Å": 2.51}, "Zr": {"count": 6, "shortest_Å": 2.74, "mean_Å": 3.0}}, "charge_e": -0.84, "volume_Å³": 22.7, "moment_μB": 0.0, "atoms_near": "Ru 0.45 -1.54 1.93; Zr -0.85 2.58 -0.40; Zr 1.33 -2.29 -0.75; Zr 0.29 0.14 -2.89; Zr -0.30 1.29 2.60; Zr -2.66 -0.26 -1.92; Zr 2.66 0.18 2.07; Ru 1.37 2.63 -1.64; Zr 3.18 0.32 -1.33; Zr -1.88 -2.89 -0.79; Ru 1.04 3.18 1.29"}, "moving_most_across_the_top": "the guest", "at_the_end": {"neighbours": {"Ru": {"count": 4, "shortest_Å": 2.61, "mean_Å": 2.8}, "Zr": {"count": 7, "shortest_Å": 2.9, "mean_Å": 2.96}}, "charge_e": -0.9, "volume_Å³": 20.1, "moment_μB": 0.0}, "jump_Å": 2.64, "neighbours_left_behind": 4, "other_atoms_that_moved_over_1_Å": ["Zr 1.4"], "band": [[0.0, 0.0], [0.1, 0.04], [0.5, 0.16], [1.0, 0.58], [1.5], [2.1, 0.56], [2.4, 0.54], [2.5, 0.49], [2.5, 0.41], [2.6, 0.35]], "moved_with_spin": false, "rise_in_the_cell's_pressure_from_start_to_top_GPa": 0.02, "estimated_change_at_a_relaxed_volume_eV": {"barrier": 0.0}}, "notes_on_the_results": {"doubts": ["At the end, a host atom lies over 1 Å from its place in the hop of the host's own atom."]}}, {"hop": 2, "cell": 1, "between_sites_of": "Ru", "barrier_eV": {"r²SCAN": 1.2, "PBEsol": 1.15}, "end_over_start_eV": {"r²SCAN": 0.65, "PBEsol": 0.59, "RPBE": 0.57}, "substitution_energy_eV": {"r²SCAN": -0.5, "PBEsol": -0.55, "RPBE": -0.36}, "binding_to_the_vacancy_eV": {"r²SCAN": -0.1, "PBEsol": -0.11, "RPBE": -0.1}, "activation_over_the_host's_own_atom_eV": {"r²SCAN": 0.28, "PBEsol": 0.25, "RPBE": 0.2}, "barrier_of_the_host's_own_atom_eV": {"r²SCAN": 1.02, "PBEsol": 1.01}, "vacancy's_formation_energy_with_no_guest_eV": {"r²SCAN": 0.53, "PBEsol": 0.53, "RPBE": 0.5}, "log10_of_the_hop's_rate_per_s": {"100 °C": {"r²SCAN": -3.2, "PBEsol": -2.6, "RPBE": -1.3, "spread": 1.9}, "400 °C": {"r²SCAN": 4.2, "PBEsol": 4.5, "RPBE": 5.3, "spread": 1.1}}, "in_r²SCAN": {"with_no_vacancy": {"distance_from_the_site_Å": 0.2, "neighbours": {"Ru": {"count": 3, "shortest_Å": 2.57, "mean_Å": 2.67}, "Zr": {"count": 7, "shortest_Å": 2.74, "mean_Å": 2.88}}, "charge_e": -0.74, "volume_Å³": 18.3, "moment_μB": 0.0}, "at_the_start": {"neighbours": {"Ru": {"count": 2, "shortest_Å": 2.75, "mean_Å": 2.75}, "Zr": {"count": 7, "shortest_Å": 2.77, "mean_Å": 2.88}}, "charge_e": -1.14, "volume_Å³": 22.8, "moment_μB": 0.0, "atoms_near": "Ru 2.11 -1.72 -0.34; Ru 0.63 1.89 1.91; Zr 2.09 1.81 -0.21; Zr -0.55 -2.69 0.59; Zr -1.52 0.10 2.42; Zr 1.17 -0.76 -2.53; Zr 1.87 -0.83 2.08; Zr -1.57 2.46 -0.23; Zr -2.57 -0.58 -1.32"}, "at_the_top": {"neighbours": {"Ru": {"count": 1, "shortest_Å": 3.09, "mean_Å": 3.09}, "Zr": {"count": 6, "shortest_Å": 2.71, "mean_Å": 2.94}}, "charge_e": -1.06, "volume_Å³": 24.7, "moment_μB": 0.0, "atoms_near": "Zr -1.74 1.86 0.91; Zr 2.49 0.72 0.86; Zr 1.45 -1.87 -1.53; Zr -2.50 -1.38 -0.37; Ru 0.83 1.03 2.79; Zr -1.15 0.22 -3.01; Ru 0.96 3.07 0.49; Zr 1.96 1.39 -2.25; Zr -1.26 -0.65 3.14"}, "moving_most_across_the_top": "the guest", "at_the_end": {"neighbours": {"Ru": {"count": 1, "shortest_Å": 2.78, "mean_Å": 2.78}, "Zr": {"count": 7, "shortest_Å": 2.71, "mean_Å": 2.86}}, "charge_e": -1.13, "volume_Å³": 23.2, "moment_μB": 0.0}, "jump_Å": 2.43, "neighbours_left_behind": 5, "other_atoms_that_moved_over_1_Å": [], "band": [[0.0, 0.0], [0.2, 0.11], [0.7, 0.72], [1.4], [2.0, 0.85], [2.4, 0.64], [2.4, 0.58]], "moved_with_spin": false, "rise_in_the_cell's_pressure_from_start_to_top_GPa": 0.13, "estimated_change_at_a_relaxed_volume_eV": {"barrier": 0.0}}}, {"hop": 3, "cell": 2, "between_sites_of": "Zr", "barrier_eV": {"r²SCAN": 0.23, "PBEsol": 0.26, "RPBE": 0.21}, "end_over_start_eV": {"r²SCAN": -0.13, "PBEsol": -0.07, "RPBE": -0.08}, "substitution_energy_eV": {"r²SCAN": 0.63, "PBEsol": 0.58, "RPBE": 0.65}, "binding_to_the_vacancy_eV": {"r²SCAN": 0.01, "PBEsol": 0.04, "RPBE": 0.05}, "activation_over_the_host's_own_atom_eV": {"r²SCAN": -0.12, "PBEsol": -0.1, "RPBE": -0.16}, "barrier_of_the_host's_own_atom_eV": {"r²SCAN": 0.35, "PBEsol": 0.32, "RPBE": 0.33}, "vacancy's_formation_energy_with_no_guest_eV": {"r²SCAN": 3.12, "PBEsol": 3.28, "RPBE": 2.94}, "log10_of_the_hop's_rate_per_s": {"100 °C": {"r²SCAN": 9.7, "PBEsol": 9.3, "RPBE": 10.0, "spread": 0.7}, "400 °C": {"r²SCAN": 11.4, "PBEsol": 11.2, "RPBE": 11.5, "spread": 0.3}}, "in_r²SCAN": {"with_no_vacancy": {"distance_from_the_site_Å": 0.3, "neighbours": {"Ru": {"count": 6, "shortest_Å": 2.63, "mean_Å": 2.78}, "Zr": {"count": 5, "shortest_Å": 2.9, "mean_Å": 3.07}}, "charge_e": -0.02, "volume_Å³": 15.8, "moment_μB": 0.0}, "at_the_start": {"neighbours": {"Ru": {"count": 6, "shortest_Å": 2.62, "mean_Å": 2.76}, "Zr": {"count": 5, "shortest_Å": 3.0, "mean_Å": 3.16}}, "charge_e": 0.06, "volume_Å³": 16.3, "moment_μB": 0.0, "atoms_near": "Ru -2.58 -0.37 -0.25; Ru 0.54 -1.90 -1.74; Ru -1.54 2.20 0.31; Ru 1.80 -0.09 2.14; Ru 2.67 0.90 -0.14; Zr 0.60 2.34 1.78; Ru 1.51 0.90 -2.45; Zr 2.25 -2.09 0.55; Zr -1.81 0.95 -2.39; Ru 0.11 -2.22 2.34; Zr 0.42 2.90 -1.36; Zr -1.43 -2.96 0.24"}, "at_the_top": {"neighbours": {"Ru": {"count": 5, "shortest_Å": 2.51, "mean_Å": 2.71}, "Zr": {"count": 3, "shortest_Å": 2.91, "mean_Å": 3.12}}, "charge_e": 0.1, "volume_Å³": 17.1, "moment_μB": 0.0, "atoms_near": "Ru -2.22 -0.26 -1.15; Ru -1.04 2.33 -0.58; Ru 0.66 -2.12 1.46; Ru 2.37 0.08 1.26; Zr 1.17 2.52 0.87; Zr -0.91 -2.86 -0.63; Ru 0.41 0.12 3.04; Ru 1.10 -1.79 -2.64; Zr 2.75 -1.94 -0.31; Ru 3.16 1.04 -1.08; Zr -1.54 1.83 2.60; Zr -1.31 1.07 -3.17"}, "moving_most_across_the_top": "the guest", "at_the_end": {"neighbours": {"Ru": {"count": 7, "shortest_Å": 2.5, "mean_Å": 2.74}, "Zr": {"count": 4, "shortest_Å": 2.91, "mean_Å": 3.17}}, "charge_e": 0.11, "volume_Å³": 15.6, "moment_μB": 0.0}, "jump_Å": 2.48, "neighbours_left_behind": 7, "other_atoms_that_moved_over_1_Å": [], "band": [[0.0, 0.0], [0.5, 0.09], [1.0, 0.2], [1.5, 0.14], [1.8, 0.06], [2.2, -0.06], [2.5, -0.09]], "moved_with_spin": false, "rise_in_the_cell's_pressure_from_start_to_top_GPa": 0.17, "estimated_change_at_a_relaxed_volume_eV": {"barrier": 0.02}}}, {"hop": 4, "cell": 3, "between_sites_of": "Ru", "barrier_eV": {"r²SCAN": 1.75, "PBEsol": 1.67, "RPBE": 1.53}, "end_over_start_eV": {"r²SCAN": 0.88, "PBEsol": 0.91, "RPBE": 0.8}, "substitution_energy_eV": {"r²SCAN": -0.36, "PBEsol": -0.41, "RPBE": -0.24}, "binding_to_the_vacancy_eV": {"r²SCAN": -0.13, "PBEsol": -0.13, "RPBE": -0.11}, "activation_over_the_host's_own_atom_eV": {"r²SCAN": 0.42, "PBEsol": 0.3, "RPBE": 0.26}, "barrier_of_the_host's_own_atom_eV": {"r²SCAN": 1.46, "PBEsol": 1.49, "RPBE": 1.38}, "vacancy's_formation_energy_with_no_guest_eV": {"PBEsol": 0.85, "RPBE": 0.92}, "log10_of_the_hop's_rate_per_s": {"100 °C": {"r²SCAN": -10.7, "PBEsol": -9.6, "RPBE": -7.7, "spread": 3.0}, "400 °C": {"r²SCAN": 0.1, "PBEsol": 0.7, "RPBE": 1.7, "spread": 1.6}}, "in_r²SCAN": {"with_no_vacancy": {"distance_from_the_site_Å": 0.2, "neighbours": {"Ru": {"count": 3, "shortest_Å": 2.69, "mean_Å": 2.72}, "Zr": {"count": 8, "shortest_Å": 2.76, "mean_Å": 2.93}}, "volume_Å³": 19.2, "moment_μB": 0.0}, "at_the_start": {"neighbours": {"Ru": {"count": 2, "shortest_Å": 2.65, "mean_Å": 2.66}, "Zr": {"count": 8, "shortest_Å": 2.73, "mean_Å": 2.91}}, "charge_e": -1.37, "volume_Å³": 22.2, "moment_μB": 0.0, "atoms_near": "Ru 0.43 2.55 0.57; Ru -2.08 1.66 0.30; Zr -2.30 -1.06 1.01; Zr 2.20 0.75 1.46; Zr -1.85 0.02 -2.14; Zr 0.78 -2.10 1.73; Zr 0.71 2.00 -1.94; Zr 2.49 -0.80 -1.57; Zr -0.58 0.65 2.94; Zr -0.50 -2.77 -1.47"}, "at_the_top": {"neighbours": {"Zr": {"count": 6, "shortest_Å": 2.67, "mean_Å": 2.85}}, "charge_e": -1.31, "volume_Å³": 25.5, "moment_μB": 0.0, "atoms_near": "Zr -1.35 -2.30 0.10; Zr 2.71 -0.01 -0.06; Zr 0.12 2.73 -0.40; Zr -2.68 0.80 -0.42; Zr 1.19 1.35 2.42; Zr -1.16 -0.84 -2.81; Ru 1.07 0.65 -3.13; Zr -2.54 -0.25 2.54"}, "moving_most_across_the_top": "the guest", "at_the_end": {"neighbours": {"Ru": {"count": 1, "shortest_Å": 2.49, "mean_Å": 2.49}, "Zr": {"count": 7, "shortest_Å": 2.76, "mean_Å": 2.87}}, "charge_e": -1.42, "volume_Å³": 24.5, "moment_μB": 0.0}, "jump_Å": 3.03, "neighbours_left_behind": 6, "other_atoms_that_moved_over_1_Å": [], "band": [[0.0, 0.0], [0.0, 0.06], [0.1, 0.31], [0.4, 0.66], [1.1, 1.27], [1.8, 1.69], [2.4, 1.48], [2.8, 1.18], [3.0, 1.07], [3.0, 0.96], [3.0, 0.89]], "moved_with_spin": false, "rise_in_the_cell's_pressure_from_start_to_top_GPa": 0.27, "estimated_change_at_a_relaxed_volume_eV": {"barrier": 0.01}}}], "run_times": ["r²SCAN relaxations and elastic bands in our DFT code, for a hop into a vacancy, 5 runs (99 atoms): 30 to 54 s each on one H100.", "searches for lower electronic states, and single points in r²SCAN, PBEsol and RPBE, in our DFT code, 6 runs (99 to 100 atoms): 42 to 120 s each on one H200.", "a search for paths on the learned potential PET-MAD-S 1.6, 4 runs (99 atoms): 94 to 400 s each on 4 vCPUs (Intel Xeon).", "searches for lower electronic states, and single points in r²SCAN, PBEsol and RPBE, in our DFT code, 9 runs (99 to 100 atoms): 42 to 121 s each on one H100.", "r²SCAN relaxations in our DFT code, of a guest on the host's site, 4 runs (100 atoms): 195 to 453 s each on 8 vCPUs (AMD EPYC 9755).", "r²SCAN relaxations and elastic bands in our DFT code, for a hop into a vacancy, 3 runs (99 atoms): 30 to 33 s each on one H200.", "r²SCAN relaxation of an element's crystal in our DFT code, 3 runs (2 to 4 atoms): 12 to 23 s each on 8 vCPUs (AMD EPYC).", "PBEsol relaxation of an element's crystal in our DFT code, 3 runs (2 to 4 atoms): 8 to 18 s each on 8 vCPUs (AMD EPYC).", "RPBE relaxation of an element's crystal in our DFT code, 3 runs (2 to 4 atoms): 8 to 18 s each on 8 vCPUs (AMD EPYC)."]}